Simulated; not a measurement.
{"formula": "Hf2NiAs", "space_group": "P2_1/m", "property": "plasma frequency and Fermi velocity", "method": {"name": "r²SCAN", "program": "The DFT code and BoltzTraP2 26.3.1", "known_error": "In our tests on 28 metals, its plasma frequencies missed the measured ones by 13% in the median and were mostly too high, most of all in the magnets Fe and FeSn, at 1.7 and 2.6 times the measured."}, "notes": ["BoltzTraP2 interpolated the bands from 416 irreducible k-points. The sums over the Fermi surface are at 300 K, without spin–orbit coupling. The plasma frequency is Drude's, unscreened. All electrons are taken to have one mean free path λ, which isn't calculated. Correlations that make electrons heavier are left out."], "values": {"plasma_frequency_eV": 3.07, "rms_fermi_velocity_1e5_m_per_s": 3.4, "resistivity_times_mean_free_path_1e-16_ohm_m2": 19.7, "lowest_plasma_frequency_eV": 1.99, "highest_plasma_frequency_eV": 4.32, "resistivity_times_mean_free_path_along_best_axis_1e-16_ohm_m2": 10.8, "resistivity_times_mean_free_path_along_worst_axis_1e-16_ohm_m2": 39.9}, "structure": {"cell": {"a": 5.253, "b": 3.65, "c": 7.534, "beta": 109.27}, "sites": [["Hf", "2e", 0.2044, 0.25, 0.42], ["Hf", "2e", 0.7301, 0.25, 0.934], ["Ni", "2e", 0.1362, 0.25, 0.7959], ["As", "2e", 0.6339, 0.25, 0.2915]], "relaxed_in": "r²SCAN", "starting_structure": "a calculated one, made by putting other elements into a structure from the Materials Project or the Crystallography Open Database and relaxing it with the learned potential PET-OMat"}, "ground_state": {"method": "r²SCAN", "program": "dft", "energy_above_hull_meV_per_atom": 0, "magnetic_order": "none"}, "notes_on_the_results": {"notes": ["The plasma frequency is 4.32 eV along b, 2.35 at 2° from the normal to the bc plane and 1.99 at 2° from c, with a root mean square of 3.07. On their own k-mesh, these sums have 0.53 states per eV and atom at the Fermi level.", "The resistivity times λ is 10.8 × 10⁻¹⁶ Ω m² along b, 28.8 at 8° from the normal to the bc plane and 39.9 at 8° from c, with a harmonic mean of 19.7."]}, "run_times": {"this_property": ["r²SCAN single point with band energies, 3 runs (8 atoms, 320 k-points): from 13 s (bands at 162 k-points) to 19 s (bands at 320 k-points) on 16 vCPUs (AMD EPYC), summing to 49 s.", "BoltzTraP2, band interpolation and Boltzmann transport, 2 runs (8 atoms, 6 bands): 3 s (162 irreducible k-points) and 3 s (416 irreducible k-points) on 4 vCPUs (Intel Xeon).", "Together these used 13 vCPU-minutes."]}}